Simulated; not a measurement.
{"formula": "Mg3PtAg2", "space_group": "P4/mmm", "property": "electric field gradients and quadrupole couplings", "method": {"name": "r²SCAN", "program": "dft", "known_error": "These runs use's own PAW data, which differ from the ground state's."}, "notes": ["The gradients are for atoms at rest. Vzz is the tensor's principal value of largest size. A coupling is the size of eQVzz/h, for the isotope's tabulated quadrupole moment Q (Stone, IAEA, INDC(NDS)-0833, 2021). A site's number counts its element's sites in the structure's order.", "Spin–orbit coupling is left out, which can move the gradients at and beside Pt. In our tests it moved some heavy elements' by next to nothing, and Bi's in Bi₂Se₃ by over half.", "We haven't compared a gradient at Pt with measurement, so the known error doesn't cover it."], "caution": "Some of these results are doubtful; see the notes after them.", "values": {"sites": {"Mg1": {"Vzz_1e21_V_per_m2": -0.22, "asymmetry": 0.0, "isotope": "25Mg", "quadrupole_coupling_size_MHz": 1.06, "highest_NQR_line_MHz": 0.318}, "Mg2": {"Vzz_1e21_V_per_m2": 0.27, "asymmetry": 0.0, "isotope": "25Mg", "quadrupole_coupling_size_MHz": 1.3, "highest_NQR_line_MHz": 0.39}, "Pt": {"Vzz_1e21_V_per_m2": 2.74, "asymmetry": 0.0, "Vzz_axis": "along c"}, "Ag": {"Vzz_1e21_V_per_m2": 0.38, "asymmetry": 0.0}}}, "structure": {"cell": {"a": 3.206, "c": 10.016}, "sites": [["Mg", "1a", 0, 0, 0], ["Mg", "2g", 0, 0, 0.3489], ["Pt", "1d", 0.5, 0.5, 0.5], ["Ag", "2h", 0.5, 0.5, 0.1745]], "relaxed_in": "r²SCAN", "starting_structure": "a calculated one from the Alexandria database"}, "ground_state": {"method": "r²SCAN", "program": "dft", "energy_above_hull_meV_per_atom": 18, "magnetic_order": "none"}, "notes_on_the_results": {"notes": ["By Löwdin's projections in the DFT code, Pt's d orbitals hold 9.48 electrons, and dxy + dx²−y² − (dxz + dyz)/2 − dz² is −0.02, with z along the axis of Vzz. These counts move charge from anions to cations, so they compare only between sites with like neighbours, and to about 0.03 electron. A positive imbalance makes Vzz more positive, but uneven p orbitals, which aren't counted, often outweigh it.", "The gradient at Pt is what is left of large parts that cancel.", "At Mg1, Mg2 and Ag, a coarser mesh of k-points may change the gradient by up to a quarter, or by 0.04 × 10²¹ V/m² where it is small.", "The remaining notes are on the crystal's structure and ground state.", "Another structure of this formula, one from Alexandria in space group P-3m1, lies 13 meV per atom below the crystal."]}, "run_times": {"this_property": ["r²SCAN single point with electric field gradients (6 atoms, 3,888 k-points): 24 s on 4 vCPUs (Intel Xeon).", "r²SCAN single point with electric field gradients on a coarser k-mesh as a check (6 atoms, 1,800 k-points): 47 s on 4 vCPUs (Intel Xeon).", "r²SCAN single point (6 atoms, 864 k-points): 13 s on 4 vCPUs (AMD EPYC).", "Together these used 5.6 vCPU-minutes."]}}